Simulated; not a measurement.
{"formula": "C4H6ClLiN2", "space_group": "Pca2_1", "property": "Bader charges", "method": {"name": "r²SCAN+rVV10, with Bader's analysis of the density", "program": "our DFT code", "known_error": "In our tests on over 100 crystals, our DFT code's and VASP's mean charges of an element differed by 0.01 e in the median, and by about 0.3 e at most, in perchlorates, where our DFT code's match a calculation with all the electrons."}, "notes": ["Sites are numbered by element in the order of the structure's list, and are given only where an element's atoms differ by 0.05 e or more.", "A Bader charge is not an oxidation state: in a salt it's usually smaller, and in an alloy it also counts how the atoms share the space.", "Our own script averages the atoms' charges, and gives any maximum of the density on a bond between two like atoms of a non-metal or metalloid to those atoms.", "The remaining notes are on the crystal's structure and ground state.", "The gap in r²SCAN+rVV10 is typically 20 to 30% too narrow, by our tests."], "structure": {"cell": {"a": 7.314, "b": 12.558, "c": 7.405}, "sites": [["Li", "4a", 0.0927, 0.2463, 0], ["C", "4a", 0.0432, 0.8801, 0.0411], ["C", "4a", 0.0481, 0.9942, 0.0242], ["C", "4a", 0.0826, 0.5476, 0.0289], ["C", "4a", 0.2288, 0.6219, -0.0008], ["N", "4a", 0.0535, 0.0856, 1.0103], ["N", "4a", 0.1517, 0.6804, 0.4777], ["H", "4a", -0.0303, 0.5884, 0.097], ["H", "4a", 0.0009, 0.8435, 0.9137], ["H", "4a", 0.0552, 0.1436, 0.6446], ["H", "4a", 0.0343, 0.5173, 0.8995], ["H", "4a", 0.1321, 0.4806, 0.1101], ["H", "4a", 0.1786, 0.8507, 0.0776], ["Cl", "4a", 0.22, 0.3035, 0.2688]], "relaxed_in": "r²SCAN+rVV10", "starting_structure": "a measured one from the Crystallography Open Database"}, "values": {"mean_charges_e": {"Li": 0.9, "C": 0.51, "N": -1.41, "H": 0.12, "Cl": -0.84}, "charges_of_unlike_sites_e": {"C1": 0.04, "C2": 0.96, "C3": 0.04, "C4": 0.97}, "mean_basin_volumes_Å3": {"Li": 3.3, "C": 10.8, "N": 23.2, "H": 6.0, "Cl": 34.9}}, "ground_state": {"method": "r²SCAN+rVV10", "program": "our DFT code", "energy_above_hull_meV_per_atom": 210, "magnetic_order": "none"}, "notes_on_the_results": {"notes": ["The basins leave out 4% of the cell, where the density is under 0.001 electrons per bohr³.", "The remaining notes are on the crystal's structure and ground state.", "Its volume ends 8% smaller than in the measured structure from which it began. The calculation leaves out thermal and zero-point expansion."]}, "run_times": {"this_property": ["Our DFT code, r²SCAN+rVV10 single point with Bader charges (56 atoms, 75 k-points): 28 s on 16 vCPUs (AMD EPYC)."]}}